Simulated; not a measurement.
{"material": "RhSi on CdSe(0001)", "family": "semiconductors under one contact", "design": {"semiconductor": "CdSe", "face": "(0001)", "contact": "RhSi"}, "name": "RhSi on CdSe(0001)", "semiconductor": "CdSe", "semiconductor_face": "(0001)", "contact": "RhSi", "contact_structure": "FeSi type", "contact_space_group": "P2_13", "spin": "none, so any magnetic order is left out", "terminating_element": null, "segregated_element": null, "method": "Periodic cells of alternating semiconductor and contact, each with two interfaces and its own orientation of the contact, which takes the strain. The learned potential PET-MAD chose each cell's endings and arrangement. Our DFT code then relaxed all but the semiconductor's middle in r²SCAN (PAW, 480 eV). A barrier joins r²SCAN's Fermi level to the bulk's HSE06 band edges through the electrostatic potential in that middle, with spin–orbit coupling in the valence edge. It is the named face's, and the interface energy is the mean of that face's and the opposite one's. The interface energy is against the bulk semiconductor and the strained contact, whose strain energy is the learned potential's, at the chemical potentials given, which are in the middle of any range that is left free, and against the pure element for any added atoms. That with no reservoir has each cell at the potentials that favour it least, of those that the two crystals allow. A relaxation has settled once its forces are under 0.12 eV/Å and the next step promises under 0.03 eV, or once they are under 0.35 eV/Å and two steps have gained under 0.03 eV.", "check_against_measurements": {"summary": "The calculated electron barriers were compared with 84 published values, for cleanly laid metals and a few silicides on 16 semiconductors, and their difference between two semiconductors under one contact was 0.42 eV off (root mean square), or 0.38 eV without two partly finished cases. Diamond, SiC, GaN and ZnO were then set aside, as their barriers had been 0.6 to 1.2 eV off in separate checks of changing the contact, and on the other eleven it was 0.30 eV off, against 0.58 eV for predicting none, with barriers that were 0.16 eV too low on average, and nearly 0.4 eV on ZnS, ZnTe and CdTe. The difference between two contacts on one III–V crystal was worse than predicting none, and so was that between two nitrides or other such compounds on Si or Ge. On Ge, counting a later comparison, six of the seven contacts that were calculated under 0.35 eV measure 0.49 to 0.60. The ordered alloys, InAs, GaSb, AlSb, AlP, BP, BAs, BeTe, CdSe, the polar faces of CdS, compound contacts on any of these but Si and Ge, hole barriers, interface energies and the effect of changing the face are unchecked.", "properties": {"electron barrier": {"bar": "missed, with an error in a change of 0.42 eV, against a bar of 0.40 and 1.50 for predicting no change, once two partly finished cases are counted", "least_change_taken_as_resolved": "0.45 eV"}}, "failed": {"a barrier's change between two contacts on one III–V crystal": "an error in a change of 0.22 eV, against a bar of 0.40 and 0.17 for predicting no change", "a barrier's change between two nitrides or other such compounds on Si or Ge": "an error in a change of 0.36 eV, against a bar of 0.40 and 0.26 for predicting no change"}}, "notes": ["on this polar face the barrier is rough, as the potential's slope in the semiconductor's middle is followed in a straight line to the face", "every interface is clean and at 0 K; the search lets the outer 3 to 4 Å of each crystal mix, which for a reactive metal can take up most or all of the contact, as that may be only 11 Å thick", "the search is short and can miss the lowest arrangement, and the barriers have no image lowering or band bending", "the k-mesh is shifted to leave out the zone's centre, so states at a band's very edge aren't sampled; a negative barrier means that the Fermi level lies in the band, and its size is rough", "VASP supplied the band edges' small steps from the k-mesh to the true extrema, and the spin–orbit shift", "the search could add or remove outer atoms, so the element that meets the contact needn't be the one that usually ends this face"], "caution": "Some of these results are doubtful; see the notes after them.", "electron_barrier_eV": -0.16, "hole_barrier_eV": 1.58, "hse06_band_gap_eV": 1.41, "interface_energy_J_per_m2": 1.3, "interface_energy_with_no_reservoir_J_per_m2": 2.07, "values_are": "means over the cells", "cells_without_a_result": 0, "barrier_standard_error_eV": 0.1, "barrier_standard_error_is": "from the 0.14 eV by which such a contact's cells usually scatter", "chemical_potentials_against_the_elements_eV": {"Cd": -0.76, "Se": -0.76, "Rh": -0.81, "Si": -0.81}, "cells": [{"contact_face": "(111)", "contact_strains_percent": [0.3, 0.3], "area_angstrom2": 114.5, "formula": "Cd49Rh57Se57Si53", "electron_barrier_eV": -0.08, "hole_barrier_eV": 1.5, "interface_energy_J_per_m2": 1.28, "rough_electron_barrier_at_the_opposite_face_eV": 0.33, "k_mesh": [4, 4, 1], "largest_force_eV_per_angstrom": 0.071, "relaxation_settled": true, "thickest_mixed_layer_angstrom": 0.0, "contact_atoms": 110, "contact_atoms_over_3.6_angstrom_from_the_semiconductors": 78, "structure_from_the_learned_potential": {"lattice_angstrom": [[-2.173, -11.292, 0.0], [8.692, -7.528, 0.0], [-1.837, -0.706, 39.591]], "species": ["Rh", "Rh", "Rh", "Rh", "Rh", "Rh", "Rh", "Rh", "Rh", "Si", "Si", "Si", "Rh", "Rh", "Rh", "Si", "Si", "Si", "Si", "Si", "Si", "Si", "Si", "Si", "Rh", "Rh", "Rh", "Rh", "Rh", "Rh", "Rh", "Rh", "Rh", "Se", "Se", "Se", "Se", "Se", "Se", "Se", "Cd", "Cd", "Cd", "Cd", "Cd", "Cd", "Cd", "Se", "Se", "Se", "Se", "Se", "Se", "Se", "Cd", "Cd", "Cd", "Cd", "Cd", "Cd", "Cd", "Se", "Se", "Se", "Se", "Se", "Se", "Se", "Cd", "Cd", "Cd", "Cd", "Cd", "Cd", "Cd", "Se", "Se", "Se", "Se", "Se", "Se", "Se", "Cd", "Cd", "Cd", "Cd", "Cd", "Cd", "Cd", "Se", "Se", "Se", "Se", "Se", "Se", "Se", "Cd", "Cd", "Cd", "Cd", "Cd", "Cd", "Cd", "Se", "Se", "Se", "Se", "Se", "Se", "Se", "Cd", "Cd", "Cd", "Cd", "Cd", "Cd", "Cd", "Se", "Se", "Se", "Se", "Se", "Se", "Se", "Cd", "Cd", "Cd", "Cd", "Cd", "Cd", "Cd", "Se", "Se", "Se", "Se", "Se", "Se", "Se", "Se", "Si", "Si", "Si", "Si", "Si", "Rh", "Rh", "Rh", "Rh", "Rh", "Rh", "Rh", "Rh", "Rh", "Si", "Si", "Si", "Rh", "Rh", "Rh", "Si", "Si", "Si", "Si", "Si", "Si", "Si", "Si", "Si", "Rh", "Rh", "Rh", "Rh", "Rh", "Rh", "Rh", "Rh", "Rh", "Si", "Si", "Si", "Rh", "Rh", "Rh", "Si", "Si", "Si", "Si", "Si", "Si", "Si", "Si", "Si", "Rh", "Rh", "Rh", "Rh", "Rh", "Rh", "Rh", "Rh", "Rh", "Si", "Si", "Si", "Rh", "Rh", "Rh", "Si", "Si", "Si", "Si", "Si", "Si", "Si", "Si", "Si"], "cartesian_positions_angstrom": [[-0.439, -4.931, -17.657], [2.458, -8.425, -17.663], [6.68, -16.715, -17.683], [6.057, -6.191, -17.621], [1.722, -11.215, -17.644], [4.515, -10.465, -17.61], [4.645, -14.684, -17.619], [0.291, -2.133, -17.628], [2.346, -4.179, -17.64], [5.839, -12.499, -16.661], [3.638, -6.318, -16.669], [-0.774, -11.267, -16.676], [0.004, -7.515, -16.502], [2.18, -13.789, -16.471], [6.522, -8.771, -16.462], [7.494, -6.713, -15.692], [4.255, -8.956, -15.681], [7.814, -10.65, -15.69], [3.5, -15.653, -15.68], [3.126, -11.711, -15.683], [2.078, -2.718, -15.685], [1.196, -9.42, -15.667], [6.452, -15.126, -15.666], [1.052, -5.536, -15.659], [7.533, -12.826, -14.996], [2.504, -7.622, -15.004], [-1.341, -9.636, -15.017], [0.879, -11.637, -14.995], [4.688, -13.745, -14.98], [3.133, -4.701, -14.991], [5.275, -6.556, -14.924], [5.227, -10.96, -14.917], [0.372, -1.275, -14.931], [6.517, -8.781, -12.882], [4.462, -5.181, -12.873], [4.435, -12.35, -12.872], [-0.211, -12.557, -12.885], [-0.328, -5.14, -12.634], [2.227, -8.423, -12.644], [6.797, -16.533, -12.65], [4.601, -15.101, -12.379], [2.091, -11.04, -12.384], [2.008, -3.948, -12.375], [4.502, -7.628, -11.654], [8.52, -7.605, -11.652], [6.537, -11.097, -11.646], [-0.003, -7.527, -11.601], [4.331, -15.029, -9.577], [2.162, -11.314, -9.579], [2.201, -3.755, -9.573], [4.338, -7.49, -9.076], [8.724, -7.534, -9.075], [6.494, -11.309, -9.07], [0.0, -7.526, -9.016], [4.353, -4.889, -8.448], [0.106, -12.608, -8.446], [6.386, -16.234, -8.412], [4.234, -12.6, -8.448], [2.178, -8.931, -8.413], [0.129, -4.938, -8.414], [6.518, -8.776, -8.368], [4.346, -5.018, -5.757], [0.0, -12.546, -5.757], [6.519, -16.31, -5.757], [4.346, -12.546, -5.757], [2.173, -8.782, -5.757], [0.0, -5.018, -5.757], [6.519, -8.782, -5.757], [4.346, -15.055, -4.877], [2.173, -11.292, -4.877], [0.0, -7.528, -4.877], [6.519, -11.292, -4.877], [4.346, -7.528, -4.877], [2.173, -3.764, -4.877], [0.0, 0.0, -4.877], [4.346, -15.055, -2.212], [2.173, -11.292, -2.212], [0.0, -7.528, -2.212], [6.519, -11.292, -2.212], [4.346, -7.528, -2.212], [2.173, -3.764, -2.212], [0.0, 0.0, -2.212], [4.346, -5.018, -1.332], [0.0, -12.546, -1.332], [6.519, -16.31, -1.332], [4.346, -12.546, -1.332], [2.173, -8.782, -1.332], [0.0, -5.018, -1.332], [6.519, -8.782, -1.332], [4.346, -5.018, 1.332], [0.0, -12.546, 1.332], [6.519, -16.31, 1.332], [4.346, -12.546, 1.332], [2.173, -8.782, 1.332], [0.0, -5.018, 1.332], [6.519, -8.782, 1.332], [4.346, -15.055, 2.212], [2.173, -11.292, 2.212], [0.0, -7.528, 2.212], [6.519, -11.292, 2.212], [4.346, -7.528, 2.212], [2.173, -3.764, 2.212], [0.0, 0.0, 2.212], [4.346, -15.055, 4.877], [2.173, -11.292, 4.877], [0.0, -7.528, 4.877], [6.519, -11.292, 4.877], [4.346, -7.528, 4.877], [2.173, -3.764, 4.877], [0.0, 0.0, 4.877], [4.346, -5.018, 5.757], [0.0, -12.546, 5.757], [6.519, -16.31, 5.757], [4.346, -12.546, 5.757], [2.173, -8.782, 5.757], [0.0, -5.018, 5.757], [6.519, -8.782, 5.757], [4.43, -5.034, 8.373], [-0.08, -12.492, 8.477], [6.56, -16.291, 8.483], [4.236, -12.5, 8.389], [2.234, -8.722, 8.435], [-0.047, -5.068, 8.427], [6.656, -8.842, 8.489], [2.086, -11.216, 9.262], [2.148, -3.805, 9.002], [4.388, -14.992, 9.263], [4.517, -7.5, 9.248], [6.501, -18.75, 9.558], [0.062, -7.554, 9.38], [6.496, -11.331, 9.398], [3.355, -3.506, 11.408], [5.437, -12.652, 11.51], [4.141, -8.202, 11.748], [-0.232, -3.303, 11.932], [4.467, -15.924, 11.982], [0.05, -7.237, 12.096], [1.414, -10.697, 12.114], [-1.837, -10.564, 12.243], [6.645, -15.565, 12.898], [1.746, -2.561, 12.794], [5.874, -8.384, 13.236], [4.924, -11.256, 13.264], [2.902, -4.917, 13.288], [-0.168, -11.775, 13.719], [7.04, -6.426, 13.785], [0.764, -9.031, 13.877], [0.542, -4.985, 13.754], [7.076, -10.295, 13.872], [3.023, -15.351, 13.934], [4.064, -6.811, 13.934], [6.258, -13.13, 13.937], [2.708, -11.256, 14.004], [1.776, -7.0, 14.659], [3.916, -13.268, 14.666], [8.342, -8.291, 14.633], [2.498, -3.214, 14.979], [6.843, -15.744, 15.169], [4.694, -9.46, 15.152], [4.542, -15.932, 15.654], [-0.824, -6.114, 15.663], [2.355, -9.592, 15.676], [-0.479, -10.101, 15.652], [1.392, -12.426, 15.648], [0.181, -3.384, 15.602], [5.681, -7.349, 15.714], [3.86, -5.132, 15.742], [6.004, -11.426, 15.803], [-0.9, -12.354, 16.461], [3.389, -7.358, 16.608], [5.521, -13.669, 16.582], [7.206, -9.458, 16.584], [0.632, -8.119, 16.568], [2.712, -14.404, 16.571], [5.65, -17.97, 16.508], [1.319, -5.334, 16.492], [3.533, -11.606, 16.631], [2.5, -3.187, 17.451], [4.664, -9.48, 17.518], [6.866, -15.735, 17.532], [5.427, -5.693, 17.758], [7.572, -12.008, 17.779], [1.07, -10.705, 17.77], [-0.093, -2.364, 18.463], [2.092, -8.609, 18.455], [4.245, -14.882, 18.429], [2.36, -12.657, 18.46], [6.733, -7.662, 18.442], [0.214, -6.39, 18.418], [3.086, -5.877, 18.475], [5.231, -12.162, 18.472], [-1.263, -10.905, 18.394], [1.94, -14.915, 19.283], [6.282, -9.902, 19.273], [-0.218, -8.614, 19.268], [1.352, -4.386, 19.236], [3.501, -10.646, 19.309], [5.716, -16.964, 19.233], [-0.118, -12.892, 19.229], [4.265, -7.866, 19.291], [6.389, -14.153, 19.28], [5.395, -5.709, 20.182], [7.585, -11.978, 20.187], [1.067, -10.737, 20.183], [8.308, -8.232, 20.436], [1.8, -6.958, 20.437], [3.95, -13.234, 20.447], [2.812, -4.854, 21.188], [4.985, -11.139, 21.197], [-1.54, -9.888, 21.166], [5.267, -15.166, 21.188], [0.93, -2.63, 21.181], [3.088, -8.909, 21.193], [5.975, -8.381, 21.186], [-0.535, -7.132, 21.185], [1.629, -13.414, 21.2]]}, "structure_relaxed_in_r2scan": {"lattice_angstrom": [[-2.173, -11.292, 0.0], [8.692, -7.528, 0.0], [-1.854, -0.704, 39.649]], "species": ["Rh", "Rh", "Rh", "Rh", "Rh", "Rh", "Rh", "Rh", "Rh", "Si", "Si", "Si", "Rh", "Rh", "Rh", "Si", "Si", "Si", "Si", "Si", "Si", "Si", "Si", "Si", "Rh", "Rh", "Rh", "Rh", "Rh", "Rh", "Rh", "Rh", "Rh", "Se", "Se", "Se", "Se", "Se", "Se", "Se", "Cd", "Cd", "Cd", "Cd", "Cd", "Cd", "Cd", "Se", "Se", "Se", "Se", "Se", "Se", "Se", "Cd", "Cd", "Cd", "Cd", "Cd", "Cd", "Cd", "Se", "Se", "Se", "Se", "Se", "Se", "Se", "Cd", "Cd", "Cd", "Cd", "Cd", "Cd", "Cd", "Se", "Se", "Se", "Se", "Se", "Se", "Se", "Cd", "Cd", "Cd", "Cd", "Cd", "Cd", "Cd", "Se", "Se", "Se", "Se", "Se", "Se", "Se", "Cd", "Cd", "Cd", "Cd", "Cd", "Cd", "Cd", "Se", "Se", "Se", "Se", "Se", "Se", "Se", "Cd", "Cd", "Cd", "Cd", "Cd", "Cd", "Cd", "Se", "Se", "Se", "Se", "Se", "Se", "Se", "Cd", "Cd", "Cd", "Cd", "Cd", "Cd", "Cd", "Se", "Se", "Se", "Se", "Se", "Se", "Se", "Se", "Si", "Si", "Si", "Si", "Si", "Rh", "Rh", "Rh", "Rh", "Rh", "Rh", "Rh", "Rh", "Rh", "Si", "Si", "Si", "Rh", "Rh", "Rh", "Si", "Si", "Si", "Si", "Si", "Si", "Si", "Si", "Si", "Rh", "Rh", "Rh", "Rh", "Rh", "Rh", "Rh", "Rh", "Rh", "Si", "Si", "Si", "Rh", "Rh", "Rh", "Si", "Si", "Si", "Si", "Si", "Si", "Si", "Si", "Si", "Rh", "Rh", "Rh", "Rh", "Rh", "Rh", "Rh", "Rh", "Rh", "Si", "Si", "Si", "Rh", "Rh", "Rh", "Si", "Si", "Si", "Si", "Si", "Si", "Si", "Si", "Si"], "cartesian_positions_angstrom": [[-0.451, -4.914, -17.685], [2.477, -8.43, -17.702], [6.672, -16.741, -17.703], [6.041, -6.179, -17.693], [1.669, -11.214, -17.683], [4.51, -10.494, -17.692], [4.676, -14.646, -17.663], [0.332, -2.126, -17.697], [2.368, -4.247, -17.674], [5.833, -12.532, -16.78], [3.614, -6.302, -16.796], [-0.744, -11.257, -16.795], [0.002, -7.522, -16.597], [2.176, -13.798, -16.566], [6.525, -8.781, -16.537], [7.491, -6.73, -15.738], [4.265, -8.957, -15.744], [7.814, -10.646, -15.744], [3.503, -15.663, -15.795], [3.13, -11.714, -15.799], [2.068, -2.719, -15.8], [1.202, -9.421, -15.735], [6.446, -15.138, -15.731], [1.049, -5.534, -15.725], [7.51, -12.836, -15.064], [2.515, -7.601, -15.079], [-1.329, -9.659, -15.077], [0.897, -11.636, -15.045], [4.679, -13.763, -15.032], [3.122, -4.69, -15.041], [5.231, -6.52, -15.037], [5.208, -11.021, -15.03], [0.428, -1.26, -15.036], [6.516, -8.778, -12.776], [4.394, -5.256, -12.909], [4.537, -12.377, -12.907], [-0.236, -12.459, -12.916], [-0.269, -5.119, -12.692], [2.211, -8.482, -12.708], [6.748, -16.485, -12.702], [4.494, -15.118, -12.391], [2.157, -11.12, -12.406], [2.044, -3.852, -12.398], [4.447, -7.671, -11.632], [8.51, -7.538, -11.634], [6.598, -11.118, -11.626], [-0.002, -7.523, -11.658], [4.318, -15.042, -9.563], [2.178, -11.317, -9.571], [2.197, -3.739, -9.565], [4.323, -7.496, -9.049], [8.729, -7.52, -9.05], [6.505, -11.322, -9.044], [0.001, -7.525, -9.058], [4.337, -4.894, -8.452], [0.11, -12.596, -8.452], [6.396, -16.224, -8.418], [4.242, -12.609, -8.452], [2.162, -8.93, -8.418], [0.136, -4.95, -8.418], [6.52, -8.777, -8.38], [4.346, -5.018, -5.757], [0.0, -12.546, -5.757], [6.519, -16.31, -5.757], [4.346, -12.546, -5.757], [2.173, -8.782, -5.757], [0.0, -5.018, -5.757], [6.519, -8.782, -5.757], [4.346, -15.055, -4.877], [2.173, -11.292, -4.877], [0.0, -7.528, -4.877], [6.519, -11.292, -4.877], [4.346, -7.528, -4.877], [2.173, -3.764, -4.877], [0.0, 0.0, -4.877], [4.346, -15.055, -2.212], [2.173, -11.292, -2.212], [0.0, -7.528, -2.212], [6.519, -11.292, -2.212], [4.346, -7.528, -2.212], [2.173, -3.764, -2.212], [0.0, 0.0, -2.212], [4.346, -5.018, -1.332], [0.0, -12.546, -1.332], [6.519, -16.31, -1.332], [4.346, -12.546, -1.332], [2.173, -8.782, -1.332], [0.0, -5.018, -1.332], [6.519, -8.782, -1.332], [4.346, -5.018, 1.332], [0.0, -12.546, 1.332], [6.519, -16.31, 1.332], [4.346, -12.546, 1.332], [2.173, -8.782, 1.332], [0.0, -5.018, 1.332], [6.519, -8.782, 1.332], [4.346, -15.055, 2.212], [2.173, -11.292, 2.212], [0.0, -7.528, 2.212], [6.519, -11.292, 2.212], [4.346, -7.528, 2.212], [2.173, -3.764, 2.212], [0.0, 0.0, 2.212], [4.346, -15.055, 4.877], [2.173, -11.292, 4.877], [0.0, -7.528, 4.877], [6.519, -11.292, 4.877], [4.346, -7.528, 4.877], [2.173, -3.764, 4.877], [0.0, 0.0, 4.877], [4.346, -5.018, 5.757], [0.0, -12.546, 5.757], [6.519, -16.31, 5.757], [4.346, -12.546, 5.757], [2.173, -8.782, 5.757], [0.0, -5.018, 5.757], [6.519, -8.782, 5.757], [4.448, -5.003, 8.359], [-0.06, -12.484, 8.459], [6.578, -16.245, 8.458], [4.263, -12.482, 8.385], [2.246, -8.709, 8.432], [-0.029, -5.038, 8.422], [6.666, -8.826, 8.468], [2.109, -11.211, 9.262], [2.166, -3.79, 9.032], [4.401, -14.964, 9.313], [4.528, -7.469, 9.23], [6.514, -18.713, 9.509], [0.084, -7.524, 9.414], [6.523, -11.296, 9.445], [3.386, -3.48, 11.443], [5.448, -12.63, 11.528], [4.214, -8.213, 11.726], [-0.241, -3.293, 11.96], [4.446, -15.92, 11.944], [-0.004, -7.202, 12.115], [1.415, -10.76, 12.092], [-1.821, -10.583, 12.177], [6.628, -15.685, 12.885], [1.738, -2.555, 12.814], [5.897, -8.387, 13.279], [4.92, -11.272, 13.284], [2.861, -4.95, 13.272], [-0.151, -11.775, 13.74], [7.058, -6.446, 13.859], [0.808, -9.062, 13.895], [0.528, -5.038, 13.772], [7.099, -10.299, 13.917], [2.974, -15.339, 13.905], [3.997, -6.847, 13.932], [6.253, -13.123, 13.966], [2.702, -11.247, 13.998], [1.747, -7.005, 14.693], [3.924, -13.298, 14.658], [8.343, -8.303, 14.663], [2.455, -3.249, 14.968], [6.781, -15.765, 15.182], [4.681, -9.504, 15.123], [4.475, -15.96, 15.633], [-0.833, -6.124, 15.672], [2.334, -9.601, 15.7], [-0.514, -10.103, 15.651], [1.377, -12.449, 15.661], [0.145, -3.427, 15.648], [5.674, -7.359, 15.722], [3.837, -5.147, 15.716], [5.993, -11.467, 15.791], [-0.928, -12.437, 16.467], [3.367, -7.451, 16.604], [5.483, -13.721, 16.611], [7.129, -9.415, 16.603], [0.564, -8.09, 16.566], [2.668, -14.381, 16.567], [5.717, -17.977, 16.535], [1.391, -5.337, 16.547], [3.546, -11.618, 16.617], [2.488, -3.191, 17.455], [4.675, -9.495, 17.503], [6.834, -15.732, 17.537], [5.409, -5.707, 17.632], [7.571, -12.016, 17.675], [1.037, -10.713, 17.663], [-0.095, -2.359, 18.435], [2.076, -8.629, 18.435], [4.236, -14.892, 18.418], [2.346, -12.673, 18.438], [6.714, -7.666, 18.436], [0.201, -6.41, 18.412], [3.057, -5.88, 18.436], [5.226, -12.166, 18.464], [-1.309, -10.911, 18.377], [1.92, -15.004, 19.291], [6.265, -9.989, 19.289], [-0.257, -8.721, 19.281], [1.27, -4.332, 19.273], [3.437, -10.614, 19.294], [5.609, -16.89, 19.272], [-0.056, -12.861, 19.248], [4.32, -7.848, 19.285], [6.474, -14.125, 19.31], [5.391, -5.711, 20.148], [7.577, -11.99, 20.16], [1.044, -10.741, 20.145], [8.28, -8.224, 20.337], [1.782, -6.979, 20.334], [3.946, -13.242, 20.36], [2.81, -4.889, 21.149], [4.971, -11.14, 21.168], [-1.564, -9.899, 21.139], [5.251, -15.167, 21.158], [0.887, -2.638, 21.141], [3.078, -8.913, 21.158], [5.954, -8.39, 21.156], [-0.544, -7.142, 21.153], [1.618, -13.394, 21.147]]}}, {"contact_face": "(111)", "contact_strains_percent": [0.3, 0.3], "area_angstrom2": 114.5, "formula": "Cd49Rh69Se56Si60", "electron_barrier_eV": -0.24, "hole_barrier_eV": 1.66, "interface_energy_J_per_m2": 1.32, "rough_electron_barrier_at_the_opposite_face_eV": 0.24, "k_mesh": [4, 4, 1], "largest_force_eV_per_angstrom": 0.06, "relaxation_settled": true, "thickest_mixed_layer_angstrom": 0.0, "contact_atoms": 129, "contact_atoms_over_3.6_angstrom_from_the_semiconductors": 94, "structure_from_the_learned_potential": {"lattice_angstrom": [[-2.173, 11.292, 0.0], [-8.692, -7.528, 0.0], [0.69, 1.233, 41.774]], "species": ["Rh", "Rh", "Rh", "Rh", "Rh", "Rh", "Rh", "Rh", "Rh", "Si", "Si", "Si", "Rh", "Rh", "Rh", "Si", "Si", "Si", "Si", "Si", "Si", "Si", "Si", "Si", "Rh", "Rh", "Rh", "Rh", "Rh", "Rh", "Rh", "Rh", "Rh", "Se", "Se", "Se", "Se", "Se", "Se", "Se", "Cd", "Cd", "Cd", "Cd", "Cd", "Cd", "Cd", "Se", "Se", "Se", "Se", "Se", "Se", "Se", "Cd", "Cd", "Cd", "Cd", "Cd", "Cd", "Cd", "Se", "Se", "Se", "Se", "Se", "Se", "Se", "Cd", "Cd", "Cd", "Cd", "Cd", "Cd", "Cd", "Se", "Se", "Se", "Se", "Se", "Se", "Se", "Cd", "Cd", "Cd", "Cd", "Cd", "Cd", "Cd", "Se", "Se", "Se", "Se", "Se", "Se", "Se", "Cd", "Cd", "Cd", "Cd", "Cd", "Cd", "Cd", "Se", "Se", "Se", "Se", "Se", "Se", "Se", "Cd", "Cd", "Cd", "Cd", "Cd", "Cd", "Cd", "Se", "Se", "Se", "Se", "Se", "Se", "Se", "Cd", "Cd", "Cd", "Cd", "Cd", "Cd", "Cd", "Se", "Se", "Se", "Se", "Se", "Se", "Se", "Rh", "Rh", "Rh", "Rh", "Rh", "Rh", "Rh", "Rh", "Rh", "Si", "Si", "Si", "Rh", "Rh", "Rh", "Si", "Si", "Si", "Si", "Si", "Si", "Si", "Si", "Si", "Rh", "Rh", "Rh", "Rh", "Rh", "Rh", "Rh", "Rh", "Rh", "Si", "Si", "Si", "Rh", "Rh", "Rh", "Si", "Si", "Si", "Si", "Si", "Si", "Si", "Si", "Si", "Rh", "Rh", "Rh", "Rh", "Rh", "Rh", "Rh", "Rh", "Rh", "Si", "Si", "Si", "Rh", "Rh", "Rh", "Si", "Si", "Si", "Si", "Si", "Si", "Si", "Si", "Si", "Rh", "Rh", "Rh", "Rh", "Rh", "Rh", "Rh", "Rh", "Rh", "Si", "Si", "Si", "Rh", "Rh", "Rh", "Si", "Si", "Si", "Si", "Si", "Si", "Si", "Si", "Si"], "cartesian_positions_angstrom": [[-8.91, 2.341, -17.78], [-8.416, -5.123, -17.765], [-2.21, -0.946, -17.784], [-4.525, -2.679, -17.75], [-8.723, -2.245, -17.733], [-6.258, 1.191, -17.746], [-2.386, 3.602, -17.691], [-4.055, 7.444, -17.707], [-6.554, 4.066, -17.703], [-6.509, -1.244, -16.824], [-4.334, 5.03, -16.779], [0.014, 0.017, -16.752], [-10.084, -0.003, -16.611], [-3.639, 1.244, -16.61], [-5.791, -4.964, -16.611], [-3.768, -1.035, -15.838], [-7.699, -3.718, -15.832], [-8.053, 1.027, -15.834], [-5.867, 7.286, -15.799], [-1.614, 5.232, -15.787], [-5.518, 2.573, -15.791], [-8.13, 4.114, -15.757], [-1.641, 2.204, -15.753], [-3.228, 8.771, -15.755], [-5.449, -2.503, -15.117], [-8.126, -1.524, -15.106], [-5.942, 0.3, -15.115], [-3.364, 3.651, -15.075], [-6.015, 4.878, -15.082], [-3.63, 6.558, -15.082], [-9.636, 2.536, -15.091], [-8.217, -5.838, -15.08], [-1.668, -0.427, -15.095], [-6.515, -1.246, -13.044], [-2.287, 6.254, -12.893], [-6.433, 6.2, -12.897], [-4.32, 2.628, -12.898], [-8.859, 2.51, -12.706], [-8.601, -5.16, -12.7], [-2.089, -1.094, -12.712], [-8.829, 0.001, -12.026], [-4.27, 0.135, -12.022], [-6.441, -3.878, -12.028], [-4.364, 7.631, -11.994], [-6.589, 3.715, -11.997], [-2.086, 3.742, -11.999], [0.002, 0.002, -11.553], [-8.69, -0.054, -9.366], [-6.466, -3.728, -9.367], [-4.395, 0.036, -9.365], [-4.364, 7.549, -9.324], [-6.52, 3.747, -9.327], [-2.15, 3.78, -9.329], [0.002, 0.006, -8.976], [-8.649, -4.925, -8.411], [-2.195, 6.286, -8.421], [-6.517, -1.25, -8.41], [-8.634, 2.436, -8.41], [-2.267, -1.255, -8.408], [-4.327, 2.534, -8.421], [-6.511, 6.256, -8.421], [-8.692, -5.018, -5.757], [-2.173, 6.273, -5.757], [-6.519, -1.255, -5.757], [-8.692, 2.509, -5.757], [-2.173, -1.255, -5.757], [-4.346, 2.509, -5.757], [-6.519, 6.273, -5.757], [-6.519, -3.764, -4.877], [-8.692, 0.0, -4.877], [-4.346, 0.0, -4.877], [-6.519, 3.764, -4.877], [0.0, 0.0, -4.877], [-2.173, 3.764, -4.877], [-4.346, 7.528, -4.877], [-6.519, -3.764, -2.212], [-8.692, 0.0, -2.212], [-4.346, 0.0, -2.212], [-6.519, 3.764, -2.212], [0.0, 0.0, -2.212], [-2.173, 3.764, -2.212], [-4.346, 7.528, -2.212], [-8.692, -5.018, -1.332], [-2.173, 6.273, -1.332], [-6.519, -1.255, -1.332], [-8.692, 2.509, -1.332], [-2.173, -1.255, -1.332], [-4.346, 2.509, -1.332], [-6.519, 6.273, -1.332], [-8.692, -5.018, 1.332], [-2.173, 6.273, 1.332], [-6.519, -1.255, 1.332], [-8.692, 2.509, 1.332], [-2.173, -1.255, 1.332], [-4.346, 2.509, 1.332], [-6.519, 6.273, 1.332], [-6.519, -3.764, 2.212], [-8.692, 0.0, 2.212], [-4.346, 0.0, 2.212], [-6.519, 3.764, 2.212], [0.0, 0.0, 2.212], [-2.173, 3.764, 2.212], [-4.346, 7.528, 2.212], [-6.519, -3.764, 4.877], [-8.692, 0.0, 4.877], [-4.346, 0.0, 4.877], [-6.519, 3.764, 4.877], [0.0, 0.0, 4.877], [-2.173, 3.764, 4.877], [-4.346, 7.528, 4.877], [-8.692, -5.018, 5.757], [-2.173, 6.273, 5.757], [-6.519, -1.255, 5.757], [-8.692, 2.509, 5.757], [-2.173, -1.255, 5.757], [-4.346, 2.509, 5.757], [-6.519, 6.273, 5.757], [-8.683, -5.072, 8.48], [-2.222, 6.28, 8.479], [-6.489, -1.228, 8.478], [-8.765, 2.599, 8.4], [-2.178, -1.261, 8.517], [-4.401, 2.389, 8.401], [-6.399, 6.281, 8.401], [-6.523, 3.76, 9.066], [-8.693, 0.032, 9.081], [-2.217, 3.737, 9.068], [-6.486, -3.794, 9.075], [-2.227, 11.268, 9.519], [-4.335, 7.574, 9.528], [-4.314, -0.046, 9.526], [-2.772, 2.81, 11.593], [-5.402, -3.805, 11.592], [-9.236, 0.991, 11.59], [-6.527, 3.761, 11.945], [-4.306, 7.593, 12.258], [-2.266, 11.291, 12.253], [-4.306, -0.079, 12.255], [-2.382, 8.898, 13.234], [-2.177, 1.028, 13.231], [-4.148, -2.398, 13.229], [-6.443, 6.07, 13.303], [-4.567, 2.542, 13.307], [-8.568, 2.68, 13.302], [-2.042, 4.014, 13.489], [-6.818, -3.762, 13.482], [-8.558, -0.251, 13.481], [-2.182, -1.254, 14.098], [-8.704, -2.51, 14.11], [-6.531, 3.764, 14.252], [-3.608, 6.324, 14.468], [-8.035, -6.285, 14.457], [-5.762, -0.049, 14.46], [-8.106, 5.99, 15.038], [-3.809, 4.013, 15.049], [-7.665, 1.282, 15.034], [-5.978, -2.325, 15.086], [-1.204, 2.57, 15.085], [-1.529, 7.28, 15.089], [-5.589, 7.516, 15.106], [-10.25, 2.696, 15.106], [-3.744, 1.07, 15.105], [-3.304, 8.761, 15.945], [-3.81, -1.531, 15.939], [-1.606, 0.293, 15.939], [-5.548, 2.415, 15.982], [-5.855, 5.284, 15.992], [-8.187, 3.584, 15.982], [-1.68, 4.908, 16.046], [-7.767, -3.903, 16.035], [-7.96, -1.007, 16.038], [-3.622, 6.277, 16.847], [-5.807, -0.016, 16.84], [-7.994, -6.266, 16.837], [-5.103, -3.79, 17.118], [-9.391, 1.24, 17.117], [-2.917, 2.542, 17.116], [-5.137, 8.542, 17.825], [-7.312, 2.261, 17.836], [-0.809, 3.532, 17.846], [-9.587, -1.082, 17.849], [-3.086, 0.173, 17.822], [-7.439, 5.189, 17.84], [-4.842, 3.837, 17.842], [-7.015, -2.462, 17.845], [-2.665, 10.1, 17.827], [-2.673, 4.921, 18.709], [-4.824, -1.35, 18.639], [-9.19, 3.664, 18.648], [-5.288, 6.122, 18.668], [-7.457, -0.172, 18.701], [-0.95, 1.078, 18.633], [-2.948, 7.791, 18.65], [-5.12, 1.509, 18.656], [-7.301, -4.762, 18.694], [-5.084, -3.77, 19.551], [-9.434, 1.242, 19.551], [-2.917, 2.515, 19.55], [-8.708, -2.517, 19.815], [-2.181, -1.261, 19.789], [-6.533, 3.763, 19.781], [-6.595, -1.494, 20.555], [-2.251, 11.06, 20.529], [-4.421, 4.78, 20.552], [-4.531, 7.692, 20.542], [-6.708, 1.421, 20.544], [-8.873, -4.854, 20.552], [-8.475, 5.075, 20.544], [-1.953, 6.331, 20.566], [-4.123, 0.057, 20.534], [-6.284, 6.162, 21.368], [-8.47, -0.106, 21.373], [-1.941, 1.161, 21.325], [-6.732, -3.931, 21.36], [-2.404, 8.612, 21.362], [-4.578, 2.342, 21.349], [-4.399, -2.249, 21.342], [-8.753, 2.766, 21.334], [-2.224, 4.02, 21.391], [-8.724, -2.528, 22.269], [-2.179, -1.267, 22.251], [-6.543, 3.772, 22.253], [-3.638, 6.267, 22.491], [-5.81, -0.007, 22.48], [-7.985, -6.281, 22.46], [-1.528, 7.286, 23.268], [-3.707, 1.028, 23.248], [-8.055, 6.021, 23.266], [-5.976, -2.351, 23.256], [-10.339, 2.687, 23.258], [-3.812, 3.933, 23.272], [-1.219, 2.568, 23.265], [-5.572, 7.578, 23.264], [-7.757, 1.301, 23.261]]}, "structure_relaxed_in_r2scan": {"lattice_angstrom": [[-2.173, 11.292, 0.0], [-8.692, -7.528, 0.0], [0.703, 1.245, 41.852]], "species": ["Rh", "Rh", "Rh", "Rh", "Rh", "Rh", "Rh", "Rh", "Rh", "Si", "Si", "Si", "Rh", "Rh", "Rh", "Si", "Si", "Si", "Si", "Si", "Si", "Si", "Si", "Si", "Rh", "Rh", "Rh", "Rh", "Rh", "Rh", "Rh", "Rh", "Rh", "Se", "Se", "Se", "Se", "Se", "Se", "Se", "Cd", "Cd", "Cd", "Cd", "Cd", "Cd", "Cd", "Se", "Se", "Se", "Se", "Se", "Se", "Se", "Cd", "Cd", "Cd", "Cd", "Cd", "Cd", "Cd", "Se", "Se", "Se", "Se", "Se", "Se", "Se", "Cd", "Cd", "Cd", "Cd", "Cd", "Cd", "Cd", "Se", "Se", "Se", "Se", "Se", "Se", "Se", "Cd", "Cd", "Cd", "Cd", "Cd", "Cd", "Cd", "Se", "Se", "Se", "Se", "Se", "Se", "Se", "Cd", "Cd", "Cd", "Cd", "Cd", "Cd", "Cd", "Se", "Se", "Se", "Se", "Se", "Se", "Se", "Cd", "Cd", "Cd", "Cd", "Cd", "Cd", "Cd", "Se", "Se", "Se", "Se", "Se", "Se", "Se", "Cd", "Cd", "Cd", "Cd", "Cd", "Cd", "Cd", "Se", "Se", "Se", "Se", "Se", "Se", "Se", "Rh", "Rh", "Rh", "Rh", "Rh", "Rh", "Rh", "Rh", "Rh", "Si", "Si", "Si", "Rh", "Rh", "Rh", "Si", "Si", "Si", "Si", "Si", "Si", "Si", "Si", "Si", "Rh", "Rh", "Rh", "Rh", "Rh", "Rh", "Rh", "Rh", "Rh", "Si", "Si", "Si", "Rh", "Rh", "Rh", "Si", "Si", "Si", "Si", "Si", "Si", "Si", "Si", "Si", "Rh", "Rh", "Rh", "Rh", "Rh", "Rh", "Rh", "Rh", "Rh", "Si", "Si", "Si", "Rh", "Rh", "Rh", "Si", "Si", "Si", "Si", "Si", "Si", "Si", "Si", "Si", "Rh", "Rh", "Rh", "Rh", "Rh", "Rh", "Rh", "Rh", "Rh", "Si", "Si", "Si", "Rh", "Rh", "Rh", "Si", "Si", "Si", "Si", "Si", "Si", "Si", "Si", "Si"], "cartesian_positions_angstrom": [[-8.903, 2.363, -17.811], [-8.435, -5.126, -17.807], [-2.183, -0.975, -17.808], [-4.544, -2.657, -17.806], [-8.712, -2.245, -17.806], [-6.274, 1.16, -17.81], [-2.39, 3.592, -17.766], [-4.072, 7.426, -17.767], [-6.546, 4.058, -17.769], [-6.509, -1.248, -16.952], [-4.336, 5.029, -16.888], [0.009, 0.011, -16.818], [-10.087, 0.003, -16.715], [-3.64, 1.229, -16.715], [-5.801, -4.975, -16.712], [-3.772, -1.044, -15.893], [-7.701, -3.718, -15.89], [-8.053, 1.028, -15.889], [-5.882, 7.274, -15.865], [-1.614, 5.237, -15.867], [-5.513, 2.564, -15.868], [-8.132, 4.088, -15.84], [-1.632, 2.207, -15.831], [-3.248, 8.785, -15.841], [-5.456, -2.503, -15.2], [-8.122, -1.53, -15.197], [-5.951, 0.292, -15.202], [-3.349, 3.676, -15.179], [-6.002, 4.848, -15.179], [-3.657, 6.563, -15.182], [-9.647, 2.523, -15.133], [-8.21, -5.844, -15.132], [-1.68, -0.415, -15.131], [-6.514, -1.246, -13.115], [-2.394, 6.304, -12.841], [-6.419, 6.083, -12.842], [-4.216, 2.7, -12.84], [-8.838, 2.486, -12.735], [-8.584, -5.128, -12.735], [-2.117, -1.096, -12.733], [-8.86, -0.045, -12.083], [-4.302, 0.182, -12.082], [-6.384, -3.876, -12.083], [-4.456, 7.644, -11.936], [-6.548, 3.625, -11.94], [-2.022, 3.817, -11.947], [0.008, 0.007, -11.616], [-8.691, -0.057, -9.39], [-6.464, -3.728, -9.389], [-4.398, 0.036, -9.389], [-4.38, 7.562, -9.265], [-6.525, 3.724, -9.267], [-2.128, 3.784, -9.271], [0.002, 0.005, -9.019], [-8.622, -4.936, -8.418], [-2.19, 6.302, -8.43], [-6.518, -1.25, -8.425], [-8.659, 2.416, -8.418], [-2.272, -1.227, -8.417], [-4.312, 2.519, -8.431], [-6.531, 6.249, -8.43], [-8.692, -5.018, -5.757], [-2.173, 6.273, -5.757], [-6.519, -1.255, -5.757], [-8.692, 2.509, -5.757], [-2.173, -1.255, -5.757], [-4.346, 2.509, -5.757], [-6.519, 6.273, -5.757], [-6.519, -3.764, -4.877], [-8.692, 0.0, -4.877], [-4.346, 0.0, -4.877], [-6.519, 3.764, -4.877], [0.0, 0.0, -4.877], [-2.173, 3.764, -4.877], [-4.346, 7.528, -4.877], [-6.519, -3.764, -2.212], [-8.692, 0.0, -2.212], [-4.346, 0.0, -2.212], [-6.519, 3.764, -2.212], [0.0, 0.0, -2.212], [-2.173, 3.764, -2.212], [-4.346, 7.528, -2.212], [-8.692, -5.018, -1.332], [-2.173, 6.273, -1.332], [-6.519, -1.255, -1.332], [-8.692, 2.509, -1.332], [-2.173, -1.255, -1.332], [-4.346, 2.509, -1.332], [-6.519, 6.273, -1.332], [-8.692, -5.018, 1.332], [-2.173, 6.273, 1.332], [-6.519, -1.255, 1.332], [-8.692, 2.509, 1.332], [-2.173, -1.255, 1.332], [-4.346, 2.509, 1.332], [-6.519, 6.273, 1.332], [-6.519, -3.764, 2.212], [-8.692, 0.0, 2.212], [-4.346, 0.0, 2.212], [-6.519, 3.764, 2.212], [0.0, 0.0, 2.212], [-2.173, 3.764, 2.212], [-4.346, 7.528, 2.212], [-6.519, -3.764, 4.877], [-8.692, 0.0, 4.877], [-4.346, 0.0, 4.877], [-6.519, 3.764, 4.877], [0.0, 0.0, 4.877], [-2.173, 3.764, 4.877], [-4.346, 7.528, 4.877], [-8.692, -5.018, 5.757], [-2.173, 6.273, 5.757], [-6.519, -1.255, 5.757], [-8.692, 2.509, 5.757], [-2.173, -1.255, 5.757], [-4.346, 2.509, 5.757], [-6.519, 6.273, 5.757], [-8.712, -5.071, 8.447], [-2.209, 6.31, 8.447], [-6.47, -1.246, 8.447], [-8.766, 2.586, 8.391], [-2.173, -1.258, 8.493], [-4.384, 2.404, 8.389], [-6.416, 6.29, 8.389], [-6.522, 3.76, 8.998], [-8.652, 0.007, 9.14], [-2.208, 3.791, 9.129], [-6.532, -3.809, 9.128], [-2.23, 11.276, 9.539], [-4.332, 7.579, 9.538], [-4.307, -0.047, 9.536], [-2.759, 2.792, 11.57], [-5.407, -3.788, 11.575], [-9.254, 0.985, 11.574], [-6.517, 3.757, 12.062], [-4.289, 7.599, 12.242], [-2.282, 11.314, 12.244], [-4.325, -0.103, 12.241], [-2.386, 8.887, 13.3], [-2.182, 1.022, 13.295], [-4.167, -2.396, 13.297], [-6.387, 6.138, 13.347], [-4.535, 2.453, 13.344], [-8.658, 2.695, 13.352], [-2.04, 4.037, 13.465], [-6.842, -3.779, 13.469], [-8.536, -0.265, 13.465], [-2.185, -1.26, 14.152], [-8.704, -2.512, 14.112], [-6.537, 3.766, 14.322], [-3.589, 6.287, 14.482], [-8.019, -6.238, 14.481], [-5.81, -0.05, 14.478], [-8.077, 6.018, 15.039], [-3.798, 3.974, 15.04], [-7.709, 1.292, 15.038], [-5.976, -2.342, 15.072], [-1.229, 2.574, 15.071], [-1.521, 7.289, 15.066], [-5.547, 7.551, 15.169], [-10.305, 2.72, 15.171], [-3.737, 1.014, 15.167], [-3.396, 8.679, 15.988], [-3.833, -1.412, 15.986], [-1.489, 0.251, 15.981], [-5.582, 2.38, 15.993], [-5.807, 5.272, 16.002], [-8.202, 3.635, 16.003], [-1.686, 4.923, 16.031], [-7.78, -3.916, 16.031], [-7.946, -1.009, 16.026], [-3.614, 6.298, 16.866], [-5.791, -0.029, 16.861], [-8.007, -6.273, 16.865], [-5.087, -3.779, 17.023], [-9.41, 1.252, 17.023], [-2.916, 2.52, 17.018], [-5.135, 8.547, 17.843], [-7.317, 2.268, 17.846], [-0.816, 3.528, 17.851], [-9.59, -1.074, 17.85], [-3.081, 0.165, 17.837], [-7.432, 5.19, 17.851], [-4.846, 3.829, 17.85], [-7.013, -2.464, 17.848], [-2.68, 10.101, 17.839], [-2.694, 4.882, 18.697], [-4.871, -1.401, 18.684], [-9.223, 3.63, 18.672], [-5.297, 6.161, 18.673], [-7.478, -0.13, 18.686], [-0.965, 1.143, 18.682], [-2.881, 7.777, 18.691], [-5.073, 1.5, 18.665], [-7.248, -4.762, 18.692], [-5.075, -3.769, 19.542], [-9.431, 1.248, 19.542], [-2.908, 2.511, 19.539], [-8.706, -2.514, 19.784], [-2.185, -1.258, 19.752], [-6.535, 3.763, 19.762], [-6.593, -1.502, 20.538], [-2.25, 11.056, 20.541], [-4.421, 4.778, 20.544], [-4.528, 7.698, 20.542], [-6.708, 1.427, 20.53], [-8.878, -4.85, 20.55], [-8.471, 5.079, 20.544], [-1.945, 6.339, 20.552], [-4.118, 0.062, 20.529], [-6.304, 6.139, 21.382], [-8.488, -0.126, 21.373], [-1.965, 1.125, 21.37], [-6.743, -3.899, 21.372], [-2.413, 8.66, 21.391], [-4.577, 2.383, 21.363], [-4.348, -2.265, 21.375], [-8.712, 2.761, 21.365], [-2.187, 4.017, 21.391], [-8.709, -2.523, 22.261], [-2.174, -1.255, 22.254], [-6.538, 3.771, 22.252], [-3.63, 6.27, 22.461], [-5.806, -0.004, 22.419], [-7.979, -6.275, 22.453], [-1.527, 7.28, 23.25], [-3.697, 1.016, 23.234], [-8.061, 6.028, 23.255], [-5.978, -2.338, 23.237], [-10.32, 2.701, 23.253], [-3.815, 3.944, 23.249], [-1.212, 2.556, 23.253], [-5.56, 7.589, 23.246], [-7.745, 1.315, 23.234]]}}], "notes_on_the_results": {"notes": ["in cells 1 and 2 the two interfaces together are rich in the semiconductor's anions, as the search could choose among a face's endings and add atoms; a real contact with fewer to draw on could have another barrier", "at electron barriers under 0.16 eV the Fermi level is inside r²SCAN's own conduction band, whose electrons may hold the barrier up", "the search could add or remove atoms at the chemical potentials given, as if from a reservoir, and the interface energy includes what that gained; had the two crystals been their only source, with pure elements left over, the same cells would give 2.07 J/m², or less if those elements reacted in turn", "the calculated gap is 0.2 to 0.4 eV narrower than the measured one"]}, "run_times": ["structure search with the learned potential PET-MAD, 2 runs (216 to 234 atoms): 925 to 1,498 s each on 16 vCPUs (AMD EPYC).", "r²SCAN relaxation in our DFT code, 2 runs (216 to 234 atoms): 509 to 876 s each on 60 vCPUs (AMD EPYC, Intel Xeon).", "r²SCAN single point in our DFT code (216 atoms): 2,280 s on 60 vCPUs (Intel Xeon).", "r²SCAN single point in our DFT code (234 atoms): 587 s on 60 vCPUs (AMD EPYC)."]}